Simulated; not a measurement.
{"step": "Si–H–Si → Si–Si + H on a nearby anion, in a cell of charge +1", "site": "a vacancy of O", "place": "6.1 Å into the amorphous SiO₂ from interface 1, the Ga face, (0001), of GaN under SiO₂", "stack": "SiO₂ on the polar faces of GaN", "series": ["the reactions of one O vacancy (at O218, a vacancy of O) in a stack of SiO₂ on the polar faces of GaN, by the reagent", "the step Si–H–Si → Si–Si + H on a nearby anion, in a cell of charge +1, at the O vacancy of amorphous SiO₂ in a stack of SiO₂ on the polar faces of GaN, by its depth at interface 1, the Ga face, (0001), of GaN under SiO₂"], "model": "The clean cell has 266 atoms and is 11.5 × 11.5 Å in the plane. It repeats 12 Å of GaN and 13 Å of amorphous SiO₂, with no vacuum. In the plane the GaN has r²SCAN's lattice constant (a = 3.184 Å). The film is one small, fully bonded network of about 2.3 g/cm³, which stands in for the glass. Interface 1 has 12 Ga–O bonds to the film. Interface 2 has seven N–Si and four N–Ga bonds to the film, with four Ga atoms in the film beside it. Both faces' bonding was chosen by counting electrons, to fill every bond and to offset the crystal's polarisation. The cell has one threefold Ga atom and three threefold O atoms. The cell is one of 48 networks that were annealed by switching bonds under a model of springs, with six H atoms on chosen sorts of site. The learned potential PET-MAD relaxed the lowest, and r²SCAN chose among eight for a low energy, a clean gap, a small field in the channel and a usual density. The cell was aged until 47 anneals and pushes with PET-MAD proposed nothing that r²SCAN put 0.01 eV lower. r²SCAN then relaxed its atoms and its period. A real interface has many local structures, and this is only one.", "method": "Plane-wave PAW DFT in our DFT code, with waves that fade out about a cutoff of 510 eV and end at 561, the one k-point (¼, ¼, ¼) and 0.01 eV of Gaussian smearing. A model of springs sketched routes for this step, with its possible partners and the sides from which they meet. A learned potential followed those, and proposed 4 routes. The meta-GGA r²SCAN took a single point at each one's top, and relaxed the ends of each, with all atoms free in a fixed lattice. It ran a climbing-image nudged elastic band of five inner images on 3 of them, and the one with about the lowest top is given, with a preference for the named bonds and for low ends. The screened hybrid HSE06 then relaxed that route's ends and band again. The values in the double range-separated hybrid HISS are single points on HSE06's structures. A charge's periodic images are removed by this study's own solution of Komsa and Pasquarello's model for layered dielectrics. A band edge is the bulk's in the same functional, lined up by the potential in its layer. Every functional's start, top and end were solved with a search for lower electronic states. This is one step at one site of one model, and another mechanism can be lower. The energies have no vibrations, tunnelling or temperature.", "known_errors": "Against 10 measured activation energies of H₂'s reaction with dangling bonds and of the H's loss, with zero-point terms, HSE06 was 0.35 eV off on average (16% of their size). That missed our marks, but beat predicting no change between like cases. The others' mean misses were: HISS 0.36 eV (17%), r²SCAN 0.39 eV (18%). At the Si and Ge of a channel, its barriers counted from H₂ in the gas were on average 0.33 eV too low (21%), and its energies to free an H atom 0.48 eV too high (18%). Some of the measured barriers count from H₂ dissolved in the oxide, which could move that first error by 0.1 eV (6%) either way. Those are all in Si, SiGe, SiC or SiO₂, and no other material's, passivant's or step's energy was checked. In 162 cases drawn at random, a wider search from another seed found a top over 0.1 eV lower in r²SCAN for 11, by up to 1.05 eV (65% of its barrier). In 124 cases, VASP's r²SCAN barrier on the same structures differed by 0.01 eV on average (0.9%).", "notes": ["In HSE06 the path passes a well of at least 0.39 eV, so it is more than one step, and only one of its tops was climbed.", "In r²SCAN the path passes a well of at least 0.40 eV, so it is more than one step, and only one of its tops was climbed.", "In r²SCAN another route's end, with the products placed otherwise, lies 0.42 eV under this one's, so the barrier from there is that much higher."], "conventions": "The reaction energy is the end's less the start's. Each is this route's own local minimum, with the reactants or the products side by side, and their lowest form can lie well under it. Atoms keep their numbers in the clean stack, but for added ones and the site's own H, which follow those, and z runs across the layers. Each near atom is given in one periodic image, so a bond may cross the cell's edge. An IAO charge is an atom's charge in our DFT code's intrinsic atomic orbitals. This thin cell's gap is wider than the bulk's, so it can hold a carrier on atoms that it would leave in a thick layer.", "bonds_in_HSE06": {"broken": ["Si199–H267", "Si203–H267"], "formed": ["Ga136–O153", "Si199–Si203", "O237–H267"]}, "barrier_eV": {"HSE06": 1.98, "HISS": 2.24, "r²SCAN": 1.98}, "reverse_barrier_eV": {"HSE06": 0.74, "HISS": 0.79, "r²SCAN": 0.63}, "reaction_energy_eV": {"HSE06": 1.24, "HISS": 1.45, "r²SCAN": 1.35}, "agreement_of_the_functionals": {"spread_of_the_barrier": "0.26 eV, or 13% of HSE06's barrier", "all_give_the_reaction_energy_one_sign": true}, "paths": {"HSE06": {"distance_along_it_angstrom": [0.0, 1.46, 2.79, 3.45, 4.48, 5.79, 7.2], "uncorrected_energy_eV": [0.0, 1.98, 1.27, 1.33, 1.66, 1.48, 1.23], "lengths_angstrom": {"Ga136–O153": [2.8, 2.82, 2.82, 2.39, 2.21, 2.22, 2.21], "Si199–Si203": [3.35, 2.96, 2.57, 2.57, 2.54, 2.53, 2.55], "Si199–H267": [1.68, 2.13, 2.81, 2.69, 2.19, 2.25, 2.31], "Si203–H267": [1.78, 1.94, 2.86, 2.8, 3.02, 3.85, 4.54], "O237–H267": [2.58, 2.4, 2.19, 2.0, 1.0, 0.97, 0.97]}}, "r²SCAN": {"distance_along_it_angstrom": [0.0, 1.47, 2.87, 3.88, 5.0, 6.36, 7.53], "uncorrected_energy_eV": [0.0, 1.98, 1.34, 1.47, 1.74, 1.53, 1.35], "lengths_angstrom": {"Ga136–O153": [2.71, 2.75, 2.8, 2.26, 2.2, 2.2, 2.19], "Si199–Si203": [3.34, 2.95, 2.58, 2.55, 2.54, 2.53, 2.55], "Si199–H267": [1.69, 2.15, 2.88, 2.56, 2.2, 2.26, 2.31], "Si203–H267": [1.76, 1.96, 2.93, 2.77, 3.15, 4.03, 4.56], "O237–H267": [2.59, 2.41, 2.27, 1.79, 0.99, 0.98, 0.97]}}}, "hydrogen's_vibrations_in_r²SCAN": {"moving_atoms_with_all_others_held": ["H267"], "harmonic_modes_per_cm": {"start": [874, 984, 1435], "top": ["1123i", 1108, 1333], "end": [412, 1139, 3532]}, "zero_point_energy_to_add_eV": {"barrier": {"H": -0.053, "D": -0.037}, "reverse_barrier": {"H": -0.164, "D": -0.116}, "reaction_energy": {"H": 0.111, "D": 0.079}}}, "rates": {"about": "Estimates as (kT/h) exp(−barrier/kT), with any zero-point term above, and with no entropy or tunnelling. They are for atoms that already lie as at that end, so the supply of a reactant isn't in them. A barrier under 0.15 eV has none, nor has a path with no top between its ends, or an end that is held or that lies over a dip. The isotope ratio is from the harmonic partition functions of the modes above. An error of 0.1 eV is a factor of 18 at 125 °C, and of 6 at 400 °C.", "forward at 125 °C": {"log10_per_second": {"HSE06": -11.5, "HISS": -14.8, "r²SCAN": -11.5}, "spread_in_decades": 3.3, "rate_over_that_with_D_for_every_moving_H": 1.7}, "forward at 400 °C": {"log10_per_second": {"HSE06": -1.3, "HISS": -3.2, "r²SCAN": -1.3}, "spread_in_decades": 1.9, "rate_over_that_with_D_for_every_moving_H": 1.5}, "reverse at 125 °C": {"log10_per_second": {"HSE06": 5.6, "HISS": 5.0, "r²SCAN": 7.0}, "spread_in_decades": 2.0, "rate_over_that_with_D_for_every_moving_H": 4.7}, "reverse at 400 °C": {"log10_per_second": {"HSE06": 8.8, "HISS": 8.5, "r²SCAN": 9.7}, "spread_in_decades": 1.2, "rate_over_that_with_D_for_every_moving_H": 2.7}}, "electrons_in_HSE06": {"gap of GaN, eV": 3.21, "start": {"iao_charges": {"H267": -0.26, "Si199": 1.76, "Si203": 1.79, "O237": -0.89}, "localised orbitals over the valence edge of GaN": [{"eV": 4.06, "spin": "both", "filling": 0.0, "largest_shares": {"H267": 0.25, "Si203": 0.2, "Si199": 0.17, "O235": 0.06}}]}, "top": {"iao_charges": {"H267": 0.17, "Si199": 1.51, "Si203": 1.52, "O237": -0.9}, "localised orbitals over the valence edge of GaN": [{"eV": -1.04, "spin": "both", "filling": 1.0, "largest_shares": {"H267": 0.12, "Si199": 0.08, "Si203": 0.07, "O221": 0.06}}, {"eV": 4.89, "spin": "both", "filling": 0.0, "largest_shares": {"Si199": 0.28, "Si203": 0.15, "H267": 0.12, "O258": 0.06}}]}, "end": {"iao_charges": {"H267": 0.44, "Si199": 1.29, "Si203": 1.51, "O237": -0.75}, "localised orbitals over the valence edge of GaN": [{"eV": 5.26, "spin": "both", "filling": 0.0, "largest_shares": {"Si199": 0.23, "Si203": 0.11, "O237": 0.08, "H267": 0.06}}]}}, "ends_in_HSE06": {"start": [{"atom": "H267", "bonds_angstrom": {"Si199": 1.684, "Si203": 1.777}, "bond_angles_degrees": [151.5]}, {"atom": "Si199", "bonds_angstrom": {"O210": 1.582, "O258": 1.591, "O237": 1.595, "H267": 1.684}, "bond_angles_degrees": [99.1, 103.9, 109.6, 111.8, 111.8, 119.2]}, {"atom": "Si203", "bonds_angstrom": {"O223": 1.563, "O224": 1.591, "O235": 1.597, "H267": 1.777}, "bond_angles_degrees": [99.9, 100.9, 107.5, 111.8, 116.0, 117.9]}, {"atom": "O237", "bonds_angstrom": {"Si199": 1.595, "Si188": 1.642}, "bond_angles_degrees": [164.6]}], "end": [{"atom": "H267", "bonds_angstrom": {"O237": 0.972}}, {"atom": "Si199", "bonds_angstrom": {"O210": 1.595, "O258": 1.631, "O237": 1.945, "Si203": 2.553}, "bond_angles_degrees": [89.1, 100.8, 105.0, 107.7, 119.3, 132.5]}, {"atom": "Si203", "bonds_angstrom": {"O223": 1.593, "O224": 1.629, "O235": 1.629, "Si199": 2.553}, "bond_angles_degrees": [97.5, 106.4, 106.4, 111.1, 111.2, 123.8]}, {"atom": "O237", "bonds_angstrom": {"H267": 0.972, "Si188": 1.748, "Si199": 1.945}, "bond_angles_degrees": [99.0, 111.5, 147.5]}]}, "near_atoms_in_HSE06_angstrom": {"start": {"H267": [1.14, -0.43, -0.41], "O221": [-1.34, 0.6, 0.22], "Si203": [1.1, 1.09, -1.33], "Si199": [1.67, -1.37, 0.88], "O235": [-0.36, 1.24, -1.96], "O237": [0.4, -1.47, 1.83], "Si207": [-1.85, 1.0, -1.28], "Si187": [-1.38, 1.48, 1.59], "O224": [1.52, 2.13, -0.2], "O239": [-1.67, -2.18, -0.89], "O240": [-1.35, 0.31, 2.68], "O222": [-0.14, 2.49, 1.75], "Si188": [-1.08, -1.27, 2.53], "O210": [2.91, -0.49, 1.33], "O223": [2.17, 0.78, -2.42], "Si193": [1.4, 2.72, 1.35], "O258": [2.13, -2.8, 0.35], "O257": [-2.21, -2.04, 1.68], "O212": [2.34, 1.84, 2.29], "Si183": [3.55, 0.78, 2.16], "O253": [-1.14, -1.86, 4.04], "Si178": [3.03, 0.8, -3.83], "Si200": [3.42, -3.78, 0.1], "O164": [1.84, -0.97, 4.74], "O215": [4.73, -2.83, 0.12], "Ga161": [1.49, -2.72, 5.19], "O153": [-0.5, 2.85, -5.44], "O163": [0.28, -3.99, 4.77], "Ga136": [0.81, 4.52, -7.28]}, "top, those over 0.1 Å from the start": {"H267": [0.0, 0.0, 0.0], "O221": [-1.14, 0.54, 0.18], "Si203": [1.18, 0.94, -1.23], "Si199": [1.58, -1.23, 0.74], "O235": [-0.25, 1.22, -1.99], "Si207": [-1.73, 0.99, -1.38], "O210": [2.84, -0.39, 1.25], "O223": [2.24, 0.62, -2.35], "Si193": [1.47, 2.76, 1.29], "O258": [2.11, -2.67, 0.24], "O212": [2.4, 1.93, 2.29]}, "end, those over 0.1 Å from the start": {"H267": [0.64, -2.57, 1.82], "O221": [-1.31, 0.52, 0.28], "Si203": [1.29, 0.78, -1.18], "Si199": [1.8, -1.1, 0.48], "O235": [-0.17, 1.01, -1.86], "O237": [0.44, -1.62, 1.77], "Si207": [-1.69, 0.95, -1.26], "Si187": [-1.26, 1.5, 1.58], "O224": [1.69, 2.03, -0.21], "O240": [-1.1, 0.34, 2.69], "O222": [-0.02, 2.52, 1.66], "O223": [2.32, 0.62, -2.38], "Si193": [1.52, 2.73, 1.26], "O258": [2.18, -2.67, 0.28], "O212": [2.44, 1.94, 2.31], "O153": [-0.27, 3.15, -5.58], "Ga136": [0.71, 4.42, -7.09]}}, "other_routes_in_r²SCAN": ["Its top lies 0.67 eV over the given one's.", "Its top lies 0.69 eV over the given one's."], "run_times": ["r²SCAN relaxation in our DFT code (266 atoms): 59 s on 16 vCPUs (AMD EPYC).", "r²SCAN single point with a search for lower states in our DFT code, 4 runs (266 atoms): 203 to 351 s each on 16 vCPUs (AMD EPYC, Intel Xeon).", "sketches of the reaction's routes from a model of springs: 7 s on 2 vCPUs (AMD EPYC).", "searches for saddles and their ends with a learned potential, and not DFT (266 atoms): 28 s on one shared H100.", "r²SCAN single point in our DFT code, 4 runs (266 atoms): 63 to 104 s each on 16 vCPUs (AMD EPYC, Intel Xeon).", "r²SCAN relaxation of a reaction's end in our DFT code, 8 runs (266 atoms): 118 to 280 s each on 16 vCPUs (AMD EPYC, Intel Xeon).", "r²SCAN elastic band in our DFT code, 3 runs (266 atoms): 1,630 to 3,281 s each on 16 vCPUs (Intel Xeon).", "HSE06 relaxation in our DFT code (266 atoms): 371 s on 16 vCPUs (AMD EPYC).", "HSE06 single point with a search for lower states in our DFT code (266 atoms): 41 s on one H200.", "HSE06 relaxation of a reaction's end in our DFT code, 2 runs (266 atoms): 247 to 672 s each on 16 vCPUs (AMD EPYC, Intel Xeon).", "HSE06 elastic band in our DFT code (266 atoms): 4,676 s on 32 vCPUs (Intel Xeon).", "HSE06 single point with a search for lower states in our DFT code, 3 runs (266 atoms): 893 to 1,747 s each on 32 vCPUs (AMD EPYC, AMD EPYC 9755, Intel Xeon).", "HISS single point with a search for lower states in our DFT code, 3 runs (266 atoms): 824 to 1,447 s each on 32 vCPUs (AMD EPYC).", "HISS single point with a search for lower states in our DFT code (266 atoms): 93 s on one H200.", "r²SCAN displacements of hydrogen in our DFT code, 3 runs (266 atoms): 214 to 362 s each on 16 vCPUs (AMD EPYC, Intel Xeon)."]}